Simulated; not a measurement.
{"formula": "Cs2Np2(PO4)F7", "space_group": "P2_1/c", "property": "electric field gradients and quadrupole couplings", "method": {"name": "r²SCAN+U (U = 1 eV on Np)", "program": "dft", "known_error": "In our tests on 74 crystals, none a known magnet or with a U, 83 quadrupole couplings lay typically 10% from the measured ones, but small ones can be far off, and in four salts with nearly degenerate d orbitals Fe's Mössbauer splittings were mostly 1.6 to 3 times too large."}, "notes": ["The gradients are for atoms at rest. Vzz is the tensor's principal value of largest size. A coupling is the size of eQVzz/h, for the isotope's tabulated quadrupole moment Q (Stone, IAEA, INDC(NDS)-0833, 2021). A site's number counts its element's sites in the structure's order.", "Spin–orbit coupling is left out, which can move the gradients at and beside Np. In our tests it moved some heavy elements' by next to nothing, and Bi's in Bi₂Se₃ by over half.", "The gradients are those of the magnetic state, whose order, uneven filling of the orbitals or slight distortion can give a site a gradient or an asymmetry that the structure's symmetry forbids. Where it makes a site's atoms differ, the largest is given. An NQR line leaves out the hyperfine field of that order, which would split it.", "The remaining notes are on the crystal's structure and ground state.", "The ground state's moments on neptunium are the spins alone, without the orbital moments that spin–orbit coupling brings. The real moments on neptunium, and their order, may be quite different, or they may vanish.", "r²SCAN+U can choose the wrong magnetic order, or give one to a crystal that really has none."], "caution": "Some of these results are doubtful; see the notes after them.", "values": {"sites": {"Cs1": {"Vzz_1e21_V_per_m2": 7.45, "asymmetry": 0.8, "isotope": "133Cs", "quadrupole_coupling_size_MHz": 0.618, "highest_NQR_line_MHz": 0.123}, "Cs2": {"Vzz_1e21_V_per_m2": 8.3, "asymmetry": 0.41, "isotope": "133Cs", "quadrupole_coupling_size_MHz": 0.689, "highest_NQR_line_MHz": 0.145}, "Np1": {"Vzz_1e21_V_per_m2": null}, "Np2": {"Vzz_1e21_V_per_m2": null}, "P": {"Vzz_1e21_V_per_m2": 0.66, "asymmetry": 0.63}, "O1": {"Vzz_1e21_V_per_m2": 8.65, "asymmetry": 0.21, "Vzz_axis": "towards a neighbouring P", "isotope": "17O", "quadrupole_coupling_size_MHz": 5.35, "highest_NQR_line_MHz": 1.59}, "O2": {"Vzz_1e21_V_per_m2": 8.57, "asymmetry": 0.26, "Vzz_axis": "towards a neighbouring P", "isotope": "17O", "quadrupole_coupling_size_MHz": 5.31, "highest_NQR_line_MHz": 1.57}, "O3": {"Vzz_1e21_V_per_m2": 8.8, "asymmetry": 0.3, "Vzz_axis": "towards a neighbouring P", "isotope": "17O", "quadrupole_coupling_size_MHz": 5.45, "highest_NQR_line_MHz": 1.61}, "O4": {"Vzz_1e21_V_per_m2": 8.91, "asymmetry": 0.22, "Vzz_axis": "towards a neighbouring P", "isotope": "17O", "quadrupole_coupling_size_MHz": 5.51, "highest_NQR_line_MHz": 1.64}, "F1": {"Vzz_1e21_V_per_m2": 4.44, "asymmetry": 0.8}, "F2": {"Vzz_1e21_V_per_m2": 3.72, "asymmetry": 0.91}, "F3": {"Vzz_1e21_V_per_m2": 4.46, "asymmetry": 0.8}, "F4": {"Vzz_1e21_V_per_m2": 5.85, "asymmetry": 0.25}, "F5": {"Vzz_1e21_V_per_m2": 4.37, "asymmetry": 0.87}, "F6": {"Vzz_1e21_V_per_m2": 4.72, "asymmetry": 0.77}, "F7": {"Vzz_1e21_V_per_m2": -5.21, "asymmetry": 0.81}}}, "structure": {"cell": {"a": 8.894, "b": 16.352, "c": 7.825, "beta": 112.15}, "sites": [["Cs", "4e", 0.0283, 0.1687, 0.4102], ["Cs", "4e", 0.3528, 0.0066, 0.7385], ["Np", "4e", 0.1463, 0.5797, 0.6714], ["Np", "4e", 0.456, 0.7402, 0.9911], ["P", "4e", 0.2734, 0.1267, 0.1218], ["O", "4e", 0.0953, 0.1464, 1.002], ["O", "4e", 0.2933, 0.0346, 0.1659], ["O", "4e", 0.3262, 0.1728, 0.3075], ["O", "4e", 0.3808, 0.1511, 0.015], ["F", "4e", 0.0493, 0.5263, 0.3749], ["F", "4e", 0.0988, 0.5496, 0.9146], ["F", "4e", 0.1729, 0.7049, 0.8159], ["F", "4e", 0.2849, 0.6491, 0.5209], ["F", "4e", 0.3467, 0.6944, 0.1993], ["F", "4e", 0.3943, 0.6005, 0.9111], ["F", "4e", 0.4303, 0.1952, 0.7018]], "relaxed_in": "r²SCAN+U (U = 1 eV on Np)", "starting_structure": "a calculated one from the Materials Project"}, "ground_state": {"method": "r²SCAN+U", "program": "dft", "energy_above_hull_meV_per_atom": 0, "magnetic_order": "ferromagnetic", "kind_of_order_is_decided_in_this_method": false}, "notes_on_the_results": {"notes": ["In 10²¹ V/m², Vzz comes out as −21.1 (asymmetry 0.50) at Np1 and −16.3 (asymmetry 0.89) at Np2. That isn't given as a value, since the f shell may be partly filled, and this calculation can't be relied on for which of its orbitals are filled.", "By Löwdin's projections, O1's p orbital along the axis of Vzz holds 1.53 electrons, and the two across it 1.75 each on average; O3's p orbital along the axis of Vzz holds 1.53 electrons, and the two across it 1.74 each on average; O4's p orbital along the axis of Vzz holds 1.53 electrons, and the two across it 1.75 each on average. These counts move charge from anions to cations, so they compare only between sites with like neighbours, and to about 0.03 electron. In our tests such counts followed large changes of a gradient, but not always those of about 10%.", "Where the asymmetry is near 1, Vzz's sign and axis say little.", "The remaining notes are on the crystal's structure and ground state.", "The magnetic order is undecided, since the lowest states are too close to rank with confidence.", "The gap depends on the order: in r²SCAN+U and on the same k-points, another state, with opposed spins and no net moment, has a gap that is 0.14 eV wider.", "The electrons with a U may settle in several states, and this is the lowest that a search found in this cell."]}, "run_times": {"this_property": ["r²SCAN+U single point with electric field gradients (64 atoms, 40 k-points, spin-polarised): 7.2 min on 16 vCPUs (AMD EPYC).", "r²SCAN+U single point (64 atoms, 40 k-points, spin-polarised): 6.9 min on 16 vCPUs (AMD EPYC).", "Together these used 3.8 vCPU-hours."]}}